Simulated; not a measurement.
{"formula": "CoAl2O4", "space_group": "Fd-3m", "property": "surface energy and band edges", "of": {"face": "(1 1 0)", "terminations": ["CoAlO2, with O at 1.27 Å beneath it as cut", "O, with Al at 0.17 Å beneath it as cut"]}, "method": {"name": "r²SCAN+U (U = 2.3 eV on Co) on a slab", "program": "dft"}, "notes": ["The cut breaks 17.2 Al–O (1.92 Å) and 4.3 Co–O (1.96 Å) bonds per nm², for the two new faces together.", "The slab's two sides differ, so its energy and stress are their means, and any pair of numbers is in the order of the terminations.", "With a U, the d or f electrons at a face may have several states, and no other was sought.", "The slab is bare and stoichiometric. A learned potential (PET-OMat) chose its cut.", "The remaining notes are on the crystal's structure and ground state.", "In our tests on oxides, the gap in r²SCAN with a U missed measured ones by 0.5 eV on average, and was about as often too wide as too narrow.", "r²SCAN+U can choose the wrong magnetic order, or give one to a crystal that really has none."], "caution": "Some of these results are doubtful; see the notes after them.", "structure": {"origin_choice": 2, "cell": {"a": 8.107}, "sites": [["Co", "8a", 0.125, 0.125, 0.125], ["Al", "16d", 0.5, 0.5, 0.5], ["O", "32e", 0.2647, 0.2647, 0.2647]], "relaxed_in": "r²SCAN+U (U = 2.3 eV on Co)", "starting_structure": "a calculated one from the Materials Project", "slab": {"atoms": 84, "thickness_A": 17.2, "surface_cell": {"a": 5.73, "b": 8.11, "gamma": 90.0}}}, "values": {"mean_surface_energy_J_per_m2": null, "ionisation_energy_eV": null, "electron_affinity_eV": null}, "ground_state": {"method": "r²SCAN+U", "program": "dft", "energy_above_hull_meV_per_atom": 0, "magnetic_order": "antiferromagnetic"}, "notes_on_the_results": {"notes": ["As cut, the slab has an electric field inside, from a polar cut or from charge that passes between its sides, and it wasn't relaxed. Another termination of this face needn't have one. Such a field tilts a slab's levels, and makes its energy depend on its thickness. So its figures are unreliable, and none is given as a value."], "on_the_method": {"known_error": "None applies, since it gives no value."}}, "run_times": {"this_property": ["The learned potential PET-OMat, first guess at the structure, which DFT may not use (14 atoms): 8 s on 4 vCPUs (Intel Xeon).", "The learned potential PET-OMat, screening and relaxations of candidate slabs, 5 runs: from 76 s (at most 96 atoms, 1 face) to 7.2 min (at most 200 atoms, 1 face) on 16 vCPUs, summing to 18 min.", "r²SCAN+U relaxation in a fixed cell, 8 runs (spin-polarised): from 18 s (14 atoms, 108 k-points, 5 steps) to 13 min (84 atoms, 6 k-points, cell with vacuum, 9 steps) on 16 vCPUs, summing to 25 min.", "r²SCAN+U single point, 6 runs (spin-polarised): from 20 s (14 atoms, 96 k-points) to 69 s (28 atoms, 72 k-points) on 4 vCPUs (AMD EPYC), summing to 3.5 min.", "r²SCAN+U single point, 17 runs (spin-polarised): from 32 s (84 atoms, 4 k-points, cell with vacuum) to 14 min (84 atoms, 70 k-points, cell with vacuum) on 16 vCPUs (AMD EPYC), summing to 63 min.", "r²SCAN+U single point, 2 runs (112 atoms, 60 k-points, spin-polarised, cell with vacuum): 14 to 16 min each on 32 vCPUs (AMD EPYC).", "r²SCAN+U single point with band energies, 2 runs (spin-polarised, cell with vacuum): 3.5 min (84 atoms, 12 k-points, bands at 29 k-points) and 8.3 min (140 atoms, 9 k-points, bands at 20 k-points) on 16 vCPUs (AMD EPYC).", "r²SCAN+U single point with band energies (14 atoms, 4×4×4 k-mesh, bands at 1 k-point, spin-polarised): 8 s on 4 vCPUs (AMD EPYC).", "HSE06 single point with band energies (14 atoms, 4×4×4 k-mesh, bands at 1 k-point, spin-polarised): 24 s on 16 vCPUs (AMD EPYC).", "HSE06 single point, unfinished (84 atoms, 4 k-points, spin-polarised, cell with vacuum): 13 h on 16 vCPUs (AMD EPYC).", "HSE06 single point (56 atoms, 6 k-points, spin-polarised, cell with vacuum): 3.0 h on 16 vCPUs (Intel Xeon).", "Together these used 295 vCPU-hours.", "These runs were for 7 cuts of its faces together."]}}